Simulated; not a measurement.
{"fragment": "C", "formula": "C", "face": "CoAl(110)", "about": "Part of a network of reactions for the thermal atomic layer deposition of CoAl on itself. The slab was cut from the crystal at rev-vdW-DF2's lattice (a = 2.839 Å), and is 6.2 Å thick, with its lowest 50% of atoms held and Al and Co outermost. It's the face that NiAl and RhAl have lowest in rev-vdW-DF2, and its surface energy is 5% above that of CoAl's own lowest, (210), at the middle of the film's range of chemical potentials. In rev-vdW-DF2's tests of this slab with Cl, CO and an adatom, a finer k-mesh than the energies' moved an energy of adsorption by up to 0.02 eV (0.8%), a wider cell (where the site was the same) by 0.006 eV (0.3%), and more held layers by 0.04 eV (1.9%), where the percentages are of those energies' mean size. The clean slab has no moment in rev-vdW-DF2, but r²SCAN+rVV10 has a magnetic state that is 41 meV an atom lower, which isn't used.", "method": "Plane-wave PAW DFT. rev-vdW-DF2 made the structures and vibrations, from starts that learned potentials proposed, and r²SCAN+rVV10, optB88-vdW and RPBE are single points on those structures. optB88-vdW is close kin to rev-vdW-DF2, so their agreement shows little, and RPBE has no dispersion, so it binds large fragments too weakly. A star marks what is adsorbed. Each fragment is alone in its cell on a clean face, where a film that grows is crowded and rough. Energies are electronic, with no zero-point energy unless they say so. The slab is Al32Co32, with its lowest 32 atoms held, in a cell of 0.91 nm² by 20 Å, with a dipole correction. Its k-mesh is 2×2 shifted for structures and 3×3 shifted for energies, which are extrapolated from a Gaussian smearing of 0.2 eV. Each energy had a search for lower electronic states. rev-vdW-DF2's also tested for a magnet, and the other methods have spin only where it found one. Free molecules and solids were relaxed in rev-vdW-DF2 too, in cells and meshes of their own, and each method has one cutoff for them and the slab. Atoms count as bonded within 1.22 times the sum of their covalent radii plus 0.1 Å, and hollows of different stacking aren't told apart. Wavenumbers are with the slab held still, so by the reduced mass the stretch of a bond to one of its atoms is too low, by up to about half where that atom is much the lighter.", "search": "The learned potential PET-MAD relaxed 32 starts, which were made by docking it at random sites. Another learned potential relaxed 48 more starts. DFT relaxed 3 of the proposed structures. Its state came from none of those searches' starts, but from a second search or a saddle's descent.", "known_errors": ["Against 9 binding energies of H, O and small molecules on Ru, Rh and Ir, derived from measurements, the mean absolute error was 0.33 eV (29% of the mean size) in rev-vdW-DF2, 0.49 (43%) in r²SCAN+rVV10, 0.33 (29%) in optB88-vdW and 0.29 (25%) in RPBE. In rev-vdW-DF2, all of them were too strong. RPBE's error is mostly that of NH₃ and two alkanes, which it binds too weakly or not at all. In rev-vdW-DF2, 7 differences between them of over 0.2 eV (0.61 on average) were 25% off, and 100% had the right sign. So rev-vdW-DF2 missed our pass mark (0.2 eV and 25%, with differences under 50% off and 85% right in sign). Trends between faces are barely tested. No measured case had a halogen, a precursor or a large ligand, or was on Mo or a compound.", "A random 75 early fragments were searched again, about three times as hard and from another seed. In rev-vdW-DF2 that found a state over 0.1 eV lower (3% of a mean formation energy) in 6 of them, by at most 0.8 eV. The larger ones among them had had about 50 to 65 starts on PET-MAD, where later ones have 112."], "formation_energy_eV": {"reaction": "CH4(g) → C* + 2 H2(g)", "rev-vdW-DF2": 1.47, "r²SCAN+rVV10": 1.5, "optB88-vdW": 1.51, "RPBE": 1.95, "range": "0.48 eV, 30% of their mean size (0.04 eV without RPBE)", "signs": "agree"}, "in_rev-vdW-DF2": {"bonded": "C to 3 Al and 2 Co", "bonds_to_the_slab_Å": {"C1–Co(s)": [1.74, 1.74], "C1–Al(s)": [2.06, 2.06, 2.35]}, "bader_charge_e": -1.66, "work_function_eV": {"clean": 5.0, "with_it": 5.01}, "d_band_centre_of_the_bonded_atoms_when_clean_eV": -0.72, "largest_move_of_a_slab_atom_Å": 0.28, "wavenumbers_cm-1": "368 587 869", "poses_and_their_eV_above_it_on_the_structures_mesh": [["C to 3 Al and 2 Co", 0.0], ["C to 2 Al and 2 Co", 0.18], ["C to 2 Al and 3 Co", 0.7]], "structure_Å": "C1 0.00 0.00 0.29; Al(s) 0.00 0.00 -2.05; Al(s) -1.67 1.18 0.00; Al(s) 1.67 -1.18 0.00; Co(s) -0.97 -1.38 -0.12; Co(s) 0.98 1.38 -0.12"}, "run_times": ["a search for a fragment's poses with the learned potential PET-MAD (65 atoms): 69 s on 16 vCPUs (AMD EPYC).", "relaxations with a learned potential, and not DFT (65 atoms): 2 s on one shared H100.", "rev-vdW-DF2 relaxation of a slab, 4 runs (64 to 65 atoms): 14 to 69 s each on 16 vCPUs (AMD EPYC, Intel Xeon).", "rev-vdW-DF2 single point on a slab, with a search for lower electronic states, 3 runs (64 to 65 atoms): 13 to 293 s each on 16 vCPUs (AMD EPYC).", "r²SCAN+rVV10 single point on a slab, with a search for lower electronic states, 2 runs (64 to 65 atoms): 79 to 91 s each on 16 vCPUs (AMD EPYC).", "optB88-vdW single point on a slab, with a search for lower electronic states, 2 runs (64 to 65 atoms): 28 to 32 s each on 16 vCPUs (AMD EPYC).", "RPBE single point on a slab, with a search for lower electronic states, 2 runs (64 to 65 atoms): 27 to 32 s each on 16 vCPUs (AMD EPYC).", "rev-vdW-DF2 force constants of an adsorbate by finite differences in the DFT code (65 atoms): 77 s on 16 vCPUs (AMD EPYC)."]}